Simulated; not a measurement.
{"formula": "Rb2TlSb", "space_group": "P2_1/m", "property": "electric field gradients and quadrupole couplings", "method": {"name": "r²SCAN+rVV10", "program": "dft", "known_error": "In our tests on 74 crystals, 83 quadrupole couplings of various elements lay typically 10% from the measured ones, and within 25% four times in five, though small ones can be far off."}, "notes": ["The gradients are for atoms at rest. Vzz is the tensor's principal value of largest size. A coupling is the size of eQVzz/h, for the isotope's tabulated quadrupole moment Q (Stone, IAEA, INDC(NDS)-0833, 2021). A site's number counts its element's sites in the structure's order.", "Spin–orbit coupling is left out, which can move the gradients at and beside Tl and Sb. In our tests it moved some heavy elements' by next to nothing, and Bi's in Bi₂Se₃ by over half.", "We haven't compared a gradient at Tl with measurement, so the known error doesn't cover it.", "The remaining notes are on the crystal's structure and ground state.", "Without spin–orbit coupling, a narrow gap in r²SCAN+rVV10 of a compound of Sb, Te, Hg or Tl can be too wide as well as too narrow."], "structure": {"cell": {"a": 7.374, "b": 4.733, "c": 10.482, "beta": 109.55}, "sites": [["Rb", "2e", 0.2119, 0.25, 0.4254], ["Rb", "2e", 0.7318, 0.25, 0.927], ["Tl", "2e", 0.643, 0.25, 0.2818], ["Sb", "2e", 0.1529, 0.25, 0.7834]], "relaxed_in": "r²SCAN+rVV10", "starting_structure": "a calculated one from the Alexandria database"}, "values": {"sites": {"Rb1": {"Vzz_1e21_V_per_m2": 1.6, "asymmetry": 0.69, "isotope": "87Rb", "quadrupole_coupling_size_MHz": 5.18, "highest_NQR_line_MHz": 2.79}, "Rb2": {"Vzz_1e21_V_per_m2": 1.96, "asymmetry": 0.74, "isotope": "87Rb", "quadrupole_coupling_size_MHz": 6.33, "highest_NQR_line_MHz": 3.44}, "Tl": {"Vzz_1e21_V_per_m2": 67.1, "asymmetry": 0.24}, "Sb": {"Vzz_1e21_V_per_m2": 8.48, "asymmetry": 0.32, "Vzz_axis": "along b", "isotope": "121Sb", "quadrupole_coupling_size_MHz": 111, "highest_NQR_line_MHz": 32.7}}}, "ground_state": {"method": "r²SCAN+rVV10", "program": "dft", "energy_above_hull_meV_per_atom": 0, "magnetic_order": "none"}, "notes_on_the_results": {"notes": ["By Löwdin's projections, Sb's p orbital along the axis of Vzz holds 1.19 electrons, and the two across it 1.44 each on average. These counts move charge from anions to cations, so they compare only between sites with like neighbours, and to about 0.03 electron. In our tests such counts followed large changes of a gradient, but not always those of about 10%."]}, "run_times": {"this_property": ["r²SCAN+rVV10 single point with electric field gradients (8 atoms, 120 k-points): 34 s on 4 vCPUs (Intel Xeon).", "r²SCAN+rVV10 single point (8 atoms, 120 k-points): 45 s on 4 vCPUs (Intel Xeon).", "Together these used 5.3 vCPU-minutes."]}}